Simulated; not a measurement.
{"formula": "NiRhIr6", "space_group": "P4/mmm", "property": "altermagnetism and spin splitting", "method": {"name": "r²SCAN", "program": "dft", "known_error": "Its classing of a given order agreed with a second analysis for all 137 antiferromagnets in our tests, so it is as sure as the calculated order and structure."}, "notes": ["The values leave out spin–orbit coupling.", "The remaining notes are on the crystal's structure and ground state.", "r²SCAN can give a metal moments that are too large, or that the real one lacks, and can choose the wrong order."], "structure": {"cell": {"a": 3.814, "c": 7.587}, "sites": [["Ni", "1a", 0, 0, 0], ["Rh", "1b", 0, 0, 0.5], ["Ir", "1c", 0.5, 0.5, 0], ["Ir", "1d", 0.5, 0.5, 0.5], ["Ir", "4i", 0, 0.5, 0.2477]], "relaxed_in": "r²SCAN", "starting_structure": "a calculated one from the Alexandria database"}, "values": {"is_altermagnet": false, "largest_spin_moment_within_a_sphere_μB": 0.87}, "ground_state": {"method": "r²SCAN", "program": "dft", "energy_above_hull_meV_per_atom": 50, "magnetic_order": "antiferromagnetic"}, "notes_on_the_results": {"notes": ["In the calculated order, spins are parallel out to 5.39 Å, and opposed in all of the Ni–Ni pairs at 7.59 Å and in none at 7.63 Å. The real crystal's pattern can be another.", "It isn't an altermagnet, since a translation takes one spin's atoms to the other's, which makes the two spins' bands the same at every k-point. None of the orders that were searched is one."]}}